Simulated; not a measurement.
{"formula": "SrEu2SbI3", "space_group": "P4/mmm", "property": "orbital make-up of the electronic states", "method": {"name": "r²SCAN+rVV10, with Löwdin's projections of the states", "program": "our DFT code", "known_error": "In our tests on 61 crystals, our DFT code and VASP agreed within 0.05 eV on a centre and 1 point on a share nine times in ten, but another choice of orbitals often changes a share by 10 to 60% of itself, and typically moves a centre by 0.1 eV, or by 0.3 for an early metal's d and 0.7 for a metal's p."}, "notes": ["Our DFT code projects the states on free atoms' orbitals, made orthogonal by Löwdin's method, and our own script averages over energy, so counts and shares are approximate.", "A shell's centre is the mean energy of the middle 80% of its filled states, over all its element's atoms, and its marks are the means around their 10% and 90% points. Its count includes its share of the bonds, so a formally empty shell has one too.", "Energies are from the Fermi level, and states are counted down to −12 eV, or −17 for Eu 5d, Sb 5s, Sb 5p and I 5p. A shell may have gaps between its marks, so its centre is a mean and needn't be a level. Weight in a distant band can pull a mark far out, and the centre too.", "Densities of states are of both spins, and are converged to about 5%, except beside narrow peaks and in dips. Those at the Fermi level are averaged over about 0.1 eV, so beside a steep edge they take in its tail.", "The rest of the states lies in shells that aren't named, such as most elements' outer s, or in no orbital, as between the atoms. Most metals' empty p shells aren't projected on, so their neighbours' counts and shares take in part of that weight.", "The empty d shell of Sr is projected on for the shares, and not for the counts.", "The d shells of Sr and Eu are wide enough to take in part of the neighbours' states, so their weight in the filled states and at the Fermi level can be too high.", "These states are calculated without spin–orbit coupling, which would split Eu 4f, I 5p and Sb 5p.", "The remaining notes are on the crystal's structure and ground state.", "r²SCAN can make the volume of a compound of divalent Eu 5% too small."], "caution": "The crystal's structure or ground state is in some doubt; see the notes after the results.", "structure": {"cell": {"a": 6.545, "c": 6.572}, "sites": [["Sr", "1a", 0, 0, 0], ["Eu", "2e", 0, 0.5, 0.5], ["Sb", "1b", 0, 0, 0.5], ["I", "1d", 0.5, 0.5, 0.5], ["I", "2f", 0, 0.5, 0]], "relaxed_in": "r²SCAN+rVV10", "starting_structure": "a calculated one from the Open Quantum Materials Database"}, "values": {"filled_shells": {"Eu 5d": {"electrons_per_atom": 1.4, "centre_eV": null, "lower_mark_eV": null, "upper_mark_eV": -1.5}, "Eu 4f": {"electrons_per_atom": 7.0, "centre_eV": -0.36, "lower_mark_eV": -0.4, "upper_mark_eV": -0.3}, "Sb 5s": {"electrons_per_atom": 1.6, "centre_eV": -8.85, "lower_mark_eV": -9.0, "upper_mark_eV": -8.4}, "Sb 5p": {"electrons_per_atom": 4.3, "centre_eV": -1.9, "lower_mark_eV": -2.5, "upper_mark_eV": -1.4}, "I 5p": {"electrons_per_atom": 5.4, "centre_eV": -4.56, "lower_mark_eV": -5.2, "upper_mark_eV": -3.7}}, "states_at_the_fermi_level_per_eV_per_atom": 0.013, "mean_states_per_eV_per_atom_in_ranges_from_the_fermi_level": {"−1.5 to 0 eV": 1.4, "−0.3 to 0 eV": null, "0 to 0.3 eV": null, "0 to 1.5 eV": 0.2}, "shares_at_the_fermi_level_percent": {"Eu 4f": 76, "Eu 5d": 10, "Sb 5p": 9, "Sr 4d": 3, "I 5p": 2, "the rest": 1}, "states_at_the_fermi_level_per_eV_per_atom_of_its_element": {"Sr 4d": 0.003, "Eu 5d": 0.005, "Eu 4f": 0.034, "Sb 5s": 0.0, "Sb 5p": 0.008, "I 5p": 0.001}}, "ground_state": {"method": "r²SCAN+rVV10", "program": "our DFT code", "energy_above_hull_meV_per_atom": 18, "magnetic_order": "ferromagnetic", "kind_of_order_is_decided_in_this_method": false}, "notes_on_the_results": {"notes": ["Part of Eu 5d lies far down, among the s bands, which pull its lower mark down to −12.3 eV, and can pull its centre too, which comes out at −4.34 eV, so neither is given as a value.", "No mean is given from −0.3 to 0 eV or from 0 to 0.3 eV, since so many states lie near the range's far end that the table's steps of 0.05 eV, with a slight error in the Fermi level, could change it by over a tenth.", "Within 1.5 eV of the Fermi level the density of states, per eV and atom and averaged over about 0.1 eV, is highest (9.63) at −0.35 eV. It stays above half of that from −0.47 to −0.28 eV. Unaveraged, it is under 0.002, as in a gap or a very light band, from about −0.93 to −0.43 eV.", "The remaining notes are on the crystal's structure and ground state.", "The magnetic order is undecided, since the lowest states are too close to rank with confidence.", "The gap depends on the order: in r²SCAN+rVV10 and on the same k-points, another state, with opposed spins and no net moment, has a gap of 0.36 eV.", "r²SCAN puts europium's filled 4f states too high, which often closes a gap, and then makes its magnetic order unreliable. In that functional the crystal's electrons nearly fill whole bands, so the real one may well be a semiconductor.", "r²SCAN+rVV10 can choose the wrong magnetic order in a metal."]}, "run_times": {"this_property": ["Our DFT code, r²SCAN+rVV10 single point with density of states, 2 runs (7 atoms, 6×6×6 k-mesh, 10×10×10 k-mesh for the density of states, spin-polarised): 68 to 80 s each on 16 vCPUs (Intel Xeon).", "Of these, the runs added for the analysis of the shells (methods run: r²SCAN+rVV10) used 18 vCPU-minutes.", "Of these, the runs added for the analysis of the Fermi level (methods run: r²SCAN+rVV10) used 21 vCPU-minutes.", "A calculation may also rest on runs that weren't added for it."]}}